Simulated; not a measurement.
{"title": "F₂ breaking the Ge–Si dimer bond of (*Ge)₂(*SiH)GeH, on Si₀.₅Ge₀.₅(100)-(2×1), with one H on each dimer atom", "sort": "cleavage of a dimer bond", "process": "chemical etching, by neutral molecules or atoms in a vacuum, with no ions, light or solvent", "equation": "(*Ge)₂(*SiH)GeH + F₂(g) → (*Ge)₂GeHF + *SiHF", "notation": "A star marks an atom that is bound to the rest of the solid, a dot a dangling bond, and (g) one molecule or atom in the gas.", "surface": "Si₀.₅Ge₀.₅(100)-(2×1), with one H on each dimer atom.", "molecules": ["F₂, fluorine"], "series": [{"series": "A molecule breaks one of a surface atom's bonds (the proton's relay: none; the surface: Si₀.₅Ge₀.₅(100)-(2×1), with one H on each dimer atom; the site: 1; the bond: to *SiH (a dimer bond); the atom's end groups: H; the atom's bonds to the solid: 3)", "what_changes": "the etchant", "here": "F₂"}, {"series": "A molecule breaks one of a surface atom's bonds (the etchant: F₂; the proton's relay: none; the surface: Si₀.₅Ge₀.₅(100)-(2×1), with one H on each dimer atom; the site: 1; the atom's end groups: H; the atom's bonds to the solid: 3; the kind of bond: one to the solid)", "what_changes": "the bond", "here": "to *SiH (a dimer bond)"}, {"series": "A molecule breaks one of a surface atom's bonds (the etchant: F₂; the proton's relay: none; the atom's end groups: H; the atom's bonds to the solid: 3; the kind of bond: one to the solid)", "what_changes": "the surface and its site, and where an atom has unlike bonds the one that breaks", "here": "Si₀.₅Ge₀.₅(100)-(2×1), with one H on each dimer atom; site 1; (*Ge)₂(*SiH)GeH; bond to *SiH (a dimer bond)"}], "method": {"slab": "The slab was cut from the bulk crystal, with 7 atomic layers and an H-capped back. The lowest 2 layers and their H are held. For this record DFT relaxed all but the 32 held atoms of the slab's 80 (Ge₂₈Si₂₈H₂₄), in a periodic cell of 11.07 by 11.07 Å at 90° (1.22 nm²) that is 25 Å high.", "dft": "Plane-wave PAW DFT, with a cutoff of 570 eV (around which the plane waves fade out), a 2×2 mesh of k-points shifted from Γ by 0.5 and 0.5 of a step, Gaussian smearing of 0.01 eV and a dipole correction. Each gas is one molecule in a box, at the same cutoff. Structures were converged on r²SCAN+rVV10's own forces, to 0.03 eV/Å unless a doubt says otherwise, by our optimiser, in which a learned potential only chooses the next point. Each energy is then a single point with a search for lower electronic states, magnetic ones included. The values in HSE06-D3(BJ), rev-vdW-DF2, RPBE and ωB97M-V are such single points on r²SCAN+rVV10's structures, and not those methods' own minima or saddles. RPBE has no dispersion term, so can put a state that dispersion binds, as it does a large adsorbed molecule, far too high.", "search": "Paths were searched with the potential PET-MAD (PET-MAD-S 1.6, learned from r²SCAN without spin), with D3(BJ) added. From 1 choice of reacting atoms it relaxed 80 poses with the bonds half made, tried to climb from 16 of them to saddles, and drove the bonds from 26 other starts, and found 2 paths, repeats included. One of the lowest paths was then tried in DFT. A path, or another reaction altogether, may exist. Beside those counts, a second search from 40 new starts, with another learned potential, offered DFT no further path. Paths that begin after some other reaction were refused. That was so for 3 of the first search's tries, so another reaction may come first. Products with no other broken bond were also sought from every side of the bond. In a further try DFT led the etchant to the bond along 1 open line, which PET-MAD had helped to choose. On a line, one of the etchant's atoms was held near points 0.2 Å apart while the rest relaxed roughly, and was then let go. Saddles were sought freely from the humps of any line that ended as asked. Of 1 start, none gave the step's new bonds with no other change, and 1 took the etchant to another atom or bond.", "zero_point_terms": "They are harmonic, from the vibrations of 12 atoms at and around the reacting bonds, with all the others held.", "warnings": "The optimiser's points go through the program's interface for dynamics, which can warn of a trajectory's energy whenever the search jumps to an unrelated structure. A real change of electronic state at a given structure shows against its single point, and is then listed as a doubt."}, "known_errors": ["Where 17 saddles from the same search were set against experiments, mostly for small molecules on silicon and metals, r²SCAN+rVV10's energy from the gas was off by 0.38 eV on average (70% of their mean size), and too low in 16. Against seven measured activation energies of eliminations from silanes, halodisilanes and germanes in the gas, r²SCAN+rVV10 with zero-point terms was off by 0.18 eV on average (8%), and missed our mark on the changes between like reactions (0.28 eV off, or about 100% of their mean size). On those molecules ωB97M-V (7%) and CCSD(T) (5%) met our marks. The highest step of one atom's removal didn't predict the measured activation energies of eight whole etches of Si and SiO₂, and missed our mark. Three of those, all by halogens or their atoms, had a stage for which no path to a stable product was found, and the other five were off by 0.8 eV on average (about 80%).", "In a random 44 steps with a whole barrier, a harder search from another seed moved that by a mean 0.04 eV (3%), and lowered no highest saddle by over 0.05 eV, but in two it found only a barrier 0.3 or 0.5 eV (5 or 48%) higher. Of eight with a partial or stray path, it lowered one by 1.05 eV (75% of those barriers' mean). Of 11 with no barrier, it gave a saddle in one. ", "Energies are electronic ones, extrapolated to no smearing, with no zero-point, thermal or entropy terms and no spin–orbit coupling. They hold for this slab and coverage, and the slab's size wasn't varied for this case."], "doubts": ["In this step both of the molecule's halves form new bonds. A step in which one atom is taken and the rest escapes as a radical wasn't searched, and may be easier.", "The alloy is one random arrangement, with each layer half Ge and every dimer Si–Ge, whereas Ge gathers at a real face."], "reacting_bonds": {"mechanism_searched": "The reacting Ge atom gains F, and the Si atom from which it parts gains F.", "where_the_product's_search_began": "directly", "bonds_to_form": ["Ge52–F81", "Si49–F82"], "bonds_to_break": ["F81–F82", "Ge52–Si49"]}, "outcome": "No path for this step was found, so the barrier is unknown. The search ended thus: “A fragment took another site first.” The product is the lowest that a separate search with the potential found, relaxed by DFT. That was the first search's, and a lower one was then found.", "values": [{"quantity": "barrier", "definition": "No path was found.", "eV": null}, {"quantity": "reaction energy", "definition": "The energy of the surface after the step less that of the reactants apart. It's negative where the step releases energy.", "eV": {"r²SCAN+rVV10": -7.13, "HSE06-D3(BJ)": -6.95, "rev-vdW-DF2": -6.79, "RPBE": -6.24, "ωB97M-V": -7.22}, "agreement": "The slab's 4 methods with dispersion agree on the sign, and span 0.43 eV, or 6% of r²SCAN+rVV10's value. RPBE, without dispersion, has the same sign as r²SCAN+rVV10.", "zero_point_term_to_add_eV": {"r²SCAN+rVV10": 0.07}}, {"quantity": "reaction energy to the lowest product found", "definition": "The same equation's energy, to the lowest product of a separate search over sites and conformers, which a learned potential proposed and DFT relaxed. No path to that product was calculated. This case's series take this value. Its route or site: directly. In it Si49 is bonded to H73, F82, Si42 and Ge41; Ge52 is bonded to H76, F81, Ge44 and Ge45; F81 is bonded to Ge52; F82 is bonded to Si49.", "eV": {"r²SCAN+rVV10": -7.21, "HSE06-D3(BJ)": -7.06, "rev-vdW-DF2": -6.88, "RPBE": -6.37, "ωB97M-V": -7.3}, "agreement": "The slab's 4 methods with dispersion agree on the sign, and span 0.42 eV, or 6% of r²SCAN+rVV10's value. RPBE, without dispersion, has the same sign as r²SCAN+rVV10."}], "states": {"about": "All of these are r²SCAN+rVV10's, unless a key names another method. An atom's number is its place in the cell, and a bonded neighbour is any atom within about 1.3 times the sum of the covalent radii, which at a saddle can be a mere contact. Energies count from the surface before the step, with any arriving gas far away. Stiff vibrations are the harmonic ones above 1300 cm⁻¹, of the atoms around the reacting bonds alone. Bader's charges are left out where their basins were doubtful, and on a slab with covalent bonds between like atoms, where their signs can mislead. Löwdin's are on another scale, and are too positive by the electrons that their orbitals miss, as their mean shows. A slab's gap and edges are those of the whole thin slab at its k-points, surface states and underside included, so they aren't the material's own. Those points omit Γ, so they can overstate even the slab's gap, and serve only to compare states. Where a molecule has no bound empty level, its LUMO is a state of its box. The dipole is the whole cell's, and is positive where its positive end is on top.", "in_order": [{"state": "the surface before the step", "is": "a minimum", "lengths_Å": {"Ge52–Si49": 2.45}, "stiff_vibrations_per_cm": [2055, 2160], "bonded_neighbours_Å": {"Si49": "H73 1.49, Si42 2.36, Ge41 2.40, Ge52 2.45", "Ge52": "H76 1.54, Ge44 2.44, Ge45 2.45, Si49 2.45"}, "loewdin_charges_e": {"Si49": 0.2, "Ge52": 0.08, "mean of all atoms": 0.03}, "gap_eV": {"r²SCAN+rVV10": 1.68, "HSE06-D3(BJ)": 2.07}, "band_edges_from_the_vacuum_eV": {"r²SCAN+rVV10": {"highest_filled": -5.06, "lowest_empty": -3.38}, "HSE06-D3(BJ)": {"highest_filled": -5.27, "lowest_empty": -3.2}}, "dipole_e_Å": 0.01}, {"state": "the arriving gas", "is": "a molecule of F₂", "lengths_Å": {"F81–F82": 1.4}, "bonded_neighbours_Å": {"F81": "F82 1.40", "F82": "F81 1.40"}, "loewdin_charges_e": {"F81": 0.02, "F82": 0.02, "mean of all atoms": 0.02}, "homo_lumo_gap_eV": {"r²SCAN+rVV10": 4.73, "HSE06-D3(BJ)": 7.19}}, {"state": "the surface after the step", "is": "a minimum", "energy_eV": -7.13, "lengths_Å": {"Ge52–F81": 1.77, "Si49–F82": 1.6, "F81–F82": 2.56, "Ge52–Si49": 4.34}, "stiff_vibrations_per_cm": [2056, 2143], "bonded_neighbours_Å": {"Si49": "H73 1.49, F82 1.60, Si42 2.36, Ge41 2.39", "Ge52": "H76 1.54, F81 1.77, Ge44 2.42, Ge45 2.42", "F81": "Ge52 1.77", "F82": "Si49 1.60"}, "loewdin_charges_e": {"Si49": 0.86, "Ge52": 0.65, "F81": -0.49, "F82": -0.46, "mean of all atoms": 0.03}, "gap_eV": {"r²SCAN+rVV10": 1.69, "HSE06-D3(BJ)": 2.1}, "band_edges_from_the_vacuum_eV": {"r²SCAN+rVV10": {"highest_filled": -5.36, "lowest_empty": -3.67}, "HSE06-D3(BJ)": {"highest_filled": -5.59, "lowest_empty": -3.49}}, "dipole_e_Å": -0.2}]}, "structures": {"about": "Positions in Å of the reacting groups and the atoms that hold them, with the vacuum along +z. The minima and saddles are r²SCAN+rVV10's. The slab is periodic in its plane, so two bonded atoms may be printed a cell apart.", "the surface before the step": "Ge41 4.23 4.08 13.94; Si42 6.99 6.84 13.84; Ge44 6.83 1.44 13.93; Ge45 9.63 4.24 13.85; Si49 6.06 5.08 15.11; Ge52 7.78 3.32 15.16; H73 5.72 5.49 16.50; H76 8.18 2.98 16.60", "the surface after the step": "Ge41 4.20 4.10 14.00; Si42 6.96 6.88 13.88; Ge44 6.84 1.35 13.90; Ge45 9.71 4.22 13.83; Si49 5.28 5.87 15.18; Ge52 8.31 2.78 15.18; H73 4.21 6.92 15.16; H76 9.06 2.08 16.34; F81 7.24 3.92 16.00; F82 5.55 5.69 16.75"}, "run_times": ["search for the step's paths with the learned potential PET-MAD and D3(BJ), 2 runs (82 atoms): 530 to 4,850 s each on 16 vCPUs (AMD EPYC).", "starts for a second search with the learned potential PET-MAD and D3(BJ), 2 runs (82 atoms): 169 to 190 s each on 8 vCPUs (AMD EPYC, Intel Xeon).", "searches for saddles and their ends with a learned potential, and not DFT, 2 runs (82 atoms): 32 to 173 s each on one shared H100.", "r²SCAN+rVV10 relaxation, with the learned potential PET-MAD choosing the steps, 5 runs (80 to 82 atoms): 38 to 123 s each on 16 vCPUs (AMD EPYC, Intel Xeon).", "r²SCAN+rVV10 single point, with a search for lower electronic states, 7 runs (80 to 82 atoms): 71 to 347 s each on 16 vCPUs (AMD EPYC, Intel Xeon).", "r²SCAN+rVV10 relaxation of a molecule in the DFT code, with the learned potential PET-MAD choosing the steps (2 atoms): 16 s on 8 vCPUs (AMD EPYC).", "r²SCAN+rVV10 single point of a molecule in the DFT code, with a search for lower electronic states (2 atoms): 18 s on 8 vCPUs (AMD EPYC).", "r²SCAN+rVV10 search for saddles and their ends in the DFT code, with the learned potential PET-MAD choosing the steps, 2 runs (82 atoms): 338 to 5,080 s each on 16 vCPUs (AMD EPYC).", "search for the lowest product with the learned potential PET-MAD and D3(BJ) (82 atoms): 176 s on 16 vCPUs (AMD EPYC).", "rev-vdW-DF2 single point of a molecule in the DFT code, with a search for lower electronic states (2 atoms): 8 s on 8 vCPUs (AMD EPYC).", "RPBE single point of a molecule in the DFT code, with a search for lower electronic states (2 atoms): 5 s on 8 vCPUs (AMD EPYC).", "HSE06-D3(BJ) single point of a molecule in the DFT code, with a search for lower electronic states (2 atoms): 14 s on 8 vCPUs (AMD EPYC).", "ωB97M-V single point of a molecule in the DFT code, with a search for lower electronic states (2 atoms): 33 s on 8 vCPUs (AMD EPYC).", "rev-vdW-DF2 single point, with a search for lower electronic states, 4 runs (80 to 82 atoms): 45 to 94 s each on 16 vCPUs (AMD EPYC, Intel Xeon).", "RPBE single point, with a search for lower electronic states, 4 runs (80 to 82 atoms): 44 to 167 s each on 16 vCPUs (AMD EPYC, Intel Xeon).", "HSE06-D3(BJ) single point, with a search for lower electronic states, 2 runs (80 to 82 atoms): 22 to 25 s each on one H200.", "ωB97M-V single point, with a search for lower electronic states, 2 runs (80 to 82 atoms): 58 to 59 s each on one H100.", "r²SCAN+rVV10 force constants by finite differences in the DFT code, 4 runs (80 to 82 atoms): 892 to 1,408 s each on 16 vCPUs (AMD EPYC 9755).", "r²SCAN+rVV10 force constants by finite differences in the DFT code (2 atoms): 20 s on 8 vCPUs (AMD EPYC).", "HSE06-D3(BJ) single point, with a search for lower electronic states (82 atoms): 20 s on one H100.", "search for open lines to the bond with the learned potential PET-MAD and D3(BJ) (82 atoms): 570 s on 16 vCPUs (AMD EPYC).", "r²SCAN+rVV10 search for a direct attack in the DFT code, with the learned potential PET-MAD choosing the steps (82 atoms): 236 s on 16 vCPUs (AMD EPYC).", "search for an intact product with the learned potential PET-MAD and D3(BJ) (82 atoms): 454 s on 16 vCPUs (Intel Xeon).", "HSE06-D3(BJ) single point, with a search for lower electronic states (82 atoms): 1,541 s on 16 vCPUs (Intel Xeon).", "ωB97M-V single point, with a search for lower electronic states (82 atoms): 5,412 s on 16 vCPUs (Intel Xeon)."]}